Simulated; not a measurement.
{"formula": "Y3Rh2Sn7", "space_group": "Cmmm", "property": "optical response and colour of a metal", "method": {"name": "r²SCAN", "program": "dft", "known_error": "In our tests on 21 metals, its reflectance near 633 nm missed the measured one by 4 percentage points in the median, but by 19 to 28 in copper, TiN and AuAl₂, and in an earlier test by 38 in VN."}, "notes": ["The spectrum is that of independent particles, without local fields or spin–orbit coupling. The free electrons' damping isn't calculated, but taken as 0.1 eV. The transitions between bands are smeared by 0.1 eV, and their lifetimes, which would smooth peaks and dips, are left out.", "A reflectance is a flat surface's at normal incidence, and the colour is that of its mirror reflection in daylight. They and ε are means over polarisations. The film is free-standing and has that mean ε, and the sunlight is AM1.5G. The sphere is far smaller than the wavelength, and a value for a range is a mean over photon energy.", "The lowest plasmon is taken as the first energy at which ε₁ rises through zero with an ε₂ under 2, or under 5 if that zero is sharp. The strongest peak of energy loss can lie far higher. Over 8 eV ε₁ often grazes zero, so the plasmon can be many eV wide, and another zero could have counted. Its energy hasn't been tested against measurement."], "structure": {"cell": {"a": 4.649, "b": 27.768, "c": 4.484}, "sites": [["Y", "2a", 0, 0, 0], ["Y", "4j", 0, 0.3184, 0.5], ["Rh", "4i", 0, 0.1302, 0], ["Sn", "2c", 0.5, 0, 0.5], ["Sn", "4i", 0, 0.2211, 0], ["Sn", "4i", 0, 0.4117, 0], ["Sn", "4j", 0, 0.0851, 0.5]], "relaxed_in": "r²SCAN", "starting_structure": "a calculated one from the Alexandria database"}, "values": {"unscreened_plasma_energy_of_free_electrons_eV": 3.9, "least_unscreened_plasma_energy_over_polarisations_eV": 2.49, "polarisation_of_plasmon_and_onset": "along c", "lowest_plasmon_eV": 14.01, "interband_onset_eV": null, "reflectance_percent": {"450 nm": 54, "550 nm": 57, "633 nm": 56, "650 nm": 56}, "permittivity_at_633_nm": {"ε1": 0.1, "ε2": 23}, "interband_ε2": {"0.5 eV": 56, "0.75 eV": 31, "1 eV": 26, "1.25 eV": 27, "1.5 eV": 27, "2 eV": 23, "3 eV": 14, "5 eV": 8.8}, "colour_CIELAB": {"L*": 80, "a*": -2, "b*": 3, "C*": 3}, "sunlight_absorbed_by_an_opaque_piece_percent": 41, "daylight_through_a_10_nm_film_percent": 20, "width_of_hyperbolic_range_eV": 0.0, "absorption_of_a_small_sphere_in_water_um2_per_um3": {"400 to 700 nm": 14, "700 to 1350 nm": 5.2}, "mean_interband_ε2_from_800_to_2500_nm": 30}, "ground_state": {"method": "r²SCAN", "program": "dft", "energy_above_hull_meV_per_atom": 87, "magnetic_order": "none"}, "notes_on_the_results": {"notes": ["The free electrons' plasma energy is 3.90 eV (4.4 along a, 2.5 along b and 4.5 along c). The plasmon is given for light polarised along c, where the crystal conducts best. That polarisation's ε₁ first rises through zero at 1.67 eV, but with an ε₂ of 19 that is too damped to count as a plasmon. The lowest zero that is sharp, or has little loss, is the plasmon at 14.01 eV.", "For light polarised along c, the ε₂ of the transitions between bands is already over 1 at 0.3 eV, the lowest energy that is looked at, so no onset is given. A clear window, in which it stays under 1 just above the plasmon, is looked for only where the plasmon lies under 5 eV.", "At 633 nm, by axis, ε is −1.9 + 22i along a, 0.88 + 28i along b and 1.3 + 20i along c. Depending on the polarisation, it reflects 57% along a, 58% along b and 53% along c, a contrast of 6 points by the unrounded values.", "The absorption of a small sphere of it in water has no strong, clear peak between 0.5 and 5 eV, but rises to 61 μm² per μm³ by 5 eV. The sphere's plasmon needs ε₁ near −3.5 and a small ε₂.", "From 0.62 eV to 2.16 eV, ε₁ is negative for one polarisation and positive for another. But to count as hyperbolic it has to be larger in size than ε₂ in both, and no such range is 0.05 eV wide. Within that stretch it comes nearest at 1.07 eV, where ε is −7.0 + 25i along a, 15 + 32i along b and −11 + 24i along c."]}, "run_times": {"this_property": ["r²SCAN single point with independent-particle optics (12 atoms, 200 k-points, 100-point k-mesh for the optics, 190 bands, k·p interpolation between the k-points): 3.9 min on 4 vCPUs (Intel Xeon)."]}}